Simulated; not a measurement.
{"formula": "CoTa2O6", "space_group": "P4_2/mnm", "property": "magnetic ordering temperature, exchange couplings and magnons", "method": {"name": "r²SCAN+U (U = 2.3 eV on Co) fit to collinear orders' energies, with a classical Monte Carlo", "program": "The DFT code and UppASD 6.0.2", "known_error": "On oxides and fluorides with a U it was mostly too low, and came within a quarter of the measured ordering temperature for 7 of 9 in our first test but only 1 of 11 in a second, where it gave 0.1 to 2 times the measured one, and it was far too high for a ferromagnetic iodide."}, "notes": ["These values belong to the calculated collinear order, which may well not be the real one, and another order would have others.", "The couplings are from the energies of collinear orders, with the relaxed crystal held. 13 runs were made, in cells of up to 36 atoms. The k-meshes have 24 to 75 points.", "The model leaves out anisotropy, which can hold a collinear order against a small gain.", "The Curie–Weiss temperature is much rougher than an ordering temperature, and can have the wrong sign where couplings compete.", "A coupling's neighbours are the number of such pairs that an atom of its first site has, on average.", "With the same couplings, quantum spins S would have mean-field and Curie–Weiss temperatures (S + 1)/S times as large as these classical ones.", "With a U the couplings and magnons may still be too strong. Classical spins order too low, which can hide that in the temperature.", "The values leave out spin–orbit coupling.", "The remaining notes are on the crystal's structure and ground state.", "In our tests on oxides, the gap in r²SCAN with a U missed measured ones by 0.5 eV on average, and was about as often too wide as too narrow.", "r²SCAN+U can choose the wrong magnetic order, or give one to a crystal that really has none."], "caution": "Some of these results are doubtful; see the notes after them.", "values": {"neel_temperature_K": 0.82, "mean_field_temperature_K": 11, "curie_weiss_temperature_K": -8.5, "model_keeps_the_order": false, "magnon_bandwidth_meV": null, "mean_spins_with_what_they_induce_μB": {"Co": 3.0}, "chief_couplings": [{"pair": "Co–Co", "distance_Å": 4.75, "neighbours": 4, "spins": "half opposed", "J_meV": -0.02}, {"pair": "Co–Co", "distance_Å": 5.68, "neighbours": 8, "spins": "half opposed", "J_meV": 0.09}, {"pair": "Co–Co", "distance_Å": 6.72, "neighbours": 2, "spins": "opposed", "J_meV": -1.42}, {"pair": "Co–Co", "distance_Å": 9.16, "neighbours": 2, "spins": "parallel", "J_meV": 0.0}]}, "structure": {"cell": {"a": 4.749, "c": 9.162}, "sites": [["Co", "2a", 0, 0, 0], ["Ta", "4e", 0, 0, 0.331], ["O", "4f", 0.3113, 0.3113, 0], ["O", "8j", 0.2954, 0.2954, 0.3231]], "relaxed_in": "r²SCAN+U (U = 2.3 eV on Co)", "starting_structure": "a measured one from the Crystallography Open Database"}, "measured": ["The measured magnetic order is antiferromagnetic, with k = (±1/4, 1/4, 1/4), by neutron diffraction, at low temperature (Kinast et al., Journal of Alloys and Compounds, 2010).", "The measured Néel temperature is 6.6 K (Kinast et al., Journal of Alloys and Compounds, 2010).", "A real order can be non-collinear, or repeat over a longer distance than any of the few arrangements that are calculated."], "ground_state": {"method": "r²SCAN+U", "program": "dft", "energy_above_hull_meV_per_atom": 0, "magnetic_order": "antiferromagnetic"}, "notes_on_the_results": {"notes": ["They are fitted to E = −Σ J e·e over pairs of unit vectors, so a positive J favours parallel spins. There are 4 couplings, out to 9.2 Å, which take in those of longer bonds. The fit has no separate term for 2 bonds within that reach. The fit misses the energies by 0.00 meV per spin, where those energies span 3.2 meV per spin.", "All of one atom's couplings add up to: Co +2.84 meV. In such a sum each counts as positive where it favours this order. In the model, parallel spins lie 2.5 meV per spin above this order, with the structure held.", "Cooled in UppASD, the model ends in a spiral or canted state, 0.01 meV per spin below this order. That gain is 0.8% of the cooled state's energy. In that state the Co–Co pairs at 5.68 Å that are opposed in this order have a mean cosine of +0.06, and the Co–Co pairs at 5.68 Å that are parallel in this order have a mean cosine of +0.06.", "In a classical Monte Carlo (UppASD) the cooled state orders at 0.82 K, against 11 K in mean field. That state isn't the collinear order that was calculated, but is nearly level with it and has no net moment either, so its temperatures are taken for the crystal's. Its layers or chains are hardly coupled, or their couplings cancel, and a lone layer or chain of such spins never quite orders. So the Monte Carlo's figure is only an estimate: the temperature at which the order spreads across the finite sample that was simulated, or across one of its layers. Whether and where the real crystal orders would depend on its anisotropy and on quantum fluctuations, which are left out."]}, "run_times": {"this_property": ["r²SCAN+U single point, 10 runs (spin-polarised): from 25 s (18 atoms, 75 k-points) to 83 s (36 atoms, 24 k-points) on 4 vCPUs, summing to 8.1 min.", "r²SCAN+U single point, 3 runs (36 atoms, spin-polarised): from 10 s (24 k-points) to 25 s (32 k-points) on 16 vCPUs, summing to 51 s.", "UppASD, classical Heisenberg Monte Carlo temperature scan with the model's ground state (4 spins and 32 couplings per cell, supercells of some thousands of spins): 42 s on 16 vCPUs (AMD EPYC).", "Together these used 57 vCPU-minutes."]}}